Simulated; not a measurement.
{"formula": "Ba2TmInSe5", "space_group": "Cmc2_1", "property": "large polarons", "method": {"name": "r²SCAN+rVV10, by Fröhlich's model and Feynman's solution of it, from the band masses, the Born charges and the vibrations at Γ, with the response to a field in r²SCAN", "program": "our DFT code", "known_error": "In our tests on six simple semiconductors and halides, the electrons' coupling lay within 20% of the value that follows from measurements in five (listed by Devreese, arXiv:cond-mat/0004497) and was half of it in CuCl (whose measured phonon we took from memory), and holes, edges of d or f bands and compounds of Pb, Bi or Po weren't tested; none of those tests used our PAW files with 4f in the core."}, "notes": ["Spin–orbit coupling is left out. Where an edge is made of the levels of In or Se, other than s levels, it can change that carrier's mass severalfold, and the other values change with the mass.", "With 4f held in the core, the band edges are those of the other electrons, and the real crystal may have a 4f level between them.", "Masses are in electron masses, at the polar phonons' energy from each band edge, and α is the Fröhlich coupling. The model leaves out short-range forces, which can trap a carrier whatever its α.", "The remaining notes are on the crystal's structure and ground state.", "Tm is calculated as trivalent, with its 4f electrons held in the core, so their moment and levels are left out. Its PAW file is pslibrary's, regenerated with an added f projector that was set by agreement with VASP.", "Tm's empty 4f level may really lie below the conduction band, and narrow the gap.", "The gap in r²SCAN+rVV10 is typically 20 to 30% too narrow, by our tests."], "structure": {"cell": {"a": 4.24, "b": 18.746, "c": 13.303}, "sites": [["Ba", "4a", 0, 0.1178, 0], ["Ba", "4a", 0, 0.1334, 0.3689], ["Tm", "4a", 0, 0.2108, 0.6641], ["In", "4a", 0, 0.4478, 0.2445], ["Se", "4a", 0, 0.0515, 0.6304], ["Se", "4a", 0, 0.2911, 0.0268], ["Se", "4a", 0, 0.3119, 0.3108], ["Se", "4a", 0, 0.3551, 0.6816], ["Se", "4a", 0, 0.495, 0.9158]], "relaxed_in": "r²SCAN+rVV10", "starting_structure": "a calculated one from the Open Quantum Materials Database"}, "values": {"electron_frohlich_coupling": 1.15, "electron_polaron_binding_meV": 25, "electron_polaron_mass_m_e": 0.31, "hole_frohlich_coupling": 2.13, "hole_polaron_binding_meV": 47, "hole_polaron_mass_m_e": 1.4, "mean_longitudinal_polar_phonon_meV": 21}, "ground_state": {"method": "r²SCAN+rVV10", "program": "our DFT code", "energy_above_hull_meV_per_atom": 0, "magnetic_order_without_4f_moments": "none"}, "notes_on_the_results": {"notes": ["ε∞ is 6.09 and ε₀ is 13.0, and 1/ε∞ − 1/ε₀, as a mean over directions, is 0.0874. The longitudinal polar modes that screen most lie between 14 and 27 meV.", "Electrons, at Γ: the conductivity mass is 0.25, and α uses ⟨√m⟩² = 0.26. Summed over the polar modes, α is 1.15, and with a mean phonon of 21 meV the length √(ħ/2mω) is 26.3 Å. The polaron is bound by 24.7 meV, and its mass is 0.31.", "Holes, at Γ: the conductivity mass is 0.77, and α uses ⟨√m⟩² = 0.92. Summed over the polar modes, α is 2.13, and with a mean phonon of 21 meV the length √(ħ/2mω) is 14.0 Å. The polaron is bound by 46.7 meV, and its mass is 1.4. With the band's anisotropy, the coupling adds to the polaron's mass, to first order, as α = 3.06 would in a round band. By direction and band, the masses run from about 0.22 to 2.4 or more, so one mass stands for them only roughly. The band is no ellipsoid, and by a rough estimate its warping could change the polaron's mass by a tenth to a fifth.", "Each band within 0.12 eV of an edge is calculated out to 0.4 Å⁻¹ from it, and interpolated smoothly between the calculated directions. The conductivity mass is from the carriers' mean squared speed in those bands, by Boltzmann's weights. Their kT is set to two fifths of the phonons' energy, so that a parabolic band's current would be carried at that energy.", "For the coupling and the range of masses, a band is taken as a parabola in each direction, which understates α and the polaron's mass where it flattens further out. Where it doesn't reach the phonons' energy, the parabola is fitted where it comes nearest to that, and is rough. In the coupling, a split-off band counts by its Boltzmann factor at 300 K, or is left out if it's over 0.04 eV away and flat in some direction. A polaron's mass is the conductivity mass times the factor that Feynman's whole solution gives for the ellipsoid that best fits its band."]}, "run_times": {"this_property": ["Our DFT code, r²SCAN+rVV10 finite-difference Γ-point phonons with their ground state (18 atoms, 40 k-points): 12 min on 16 vCPUs (AMD EPYC).", "Our DFT code, r²SCAN DFPT permittivity and Born charges with their ground state, 2 runs (18 atoms): 6.0 min (40 k-points, 80-point k-mesh for the field's response in a reduced basis) and 24 min (120 k-points, 576-point k-mesh for the field's response in a reduced basis) on 16 vCPUs (AMD EPYC).", "Our DFT code, r²SCAN+rVV10 single point with band energies (18 atoms, 20 k-points, bands at 56 k-points): 16 s on 16 vCPUs (AMD EPYC).", "Together these used 11 vCPU-hours."]}}